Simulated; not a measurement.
{"formula": "AgBiS2", "space_group": "R-3m", "property": "point defect", "of": {"defect": "S on Bi's site"}, "method": {"name": "r²SCAN supercell at one k-point, searched from several starting structures in PBEsol, corrected for its size, and set against HSE06's band edges", "program": "VASP 6.6.1, with our DFT code for the band edges and the permittivity, and pydefect 0.10.1 for the correction"}, "notes": ["Charges from +1 to −1 were calculated, in a supercell of 48 atoms whose images lie 10.5 Å apart. There, at one mean-value k-point, away from Γ, VASP relaxed ten defect structures with PBEsol, and then, with r²SCAN, the best at each charge that the defect held. A relaxation stops, often at its first step in the second functional, once it is predicted to gain under 4 meV more in the first or 8 meV in the second, and that gain is counted. One that runs out of steps may have up to 50 meV left. The size correction (after Kumagai and Oba) uses a static permittivity of 34 to 116 by axis.", "The remaining notes are on the crystal's structure and ground state.", "A measured crystal that otherwise matches it is reported with a distortion to a lower symmetry, which the calculated one lacks.", "A real form can lie above another if it is made at high pressure or temperature. DFT can also misrank two forms, as r²SCAN puts rutile above anatase, and hcp Co above bcc.", "r²SCAN puts Cu's and Ag's filled d levels too high, so such a compound's gap is typically 0.6 to 1.1 eV too narrow, and can close.", "With spin–orbit coupling a gap in r²SCAN is usually too narrow, so it needn't be nearer the real one than the gap without."], "caution": "Some of these results are doubtful; see the notes after them.", "values": {"host_band_gap_eV": 1.11, "stable_charges": [0, -1], "further_charges_may_be_stable": true, "transition_levels": [{"charges": "0/-1", "above_valence_band_eV": 0.11, "below_conduction_band_eV": 1.0, "kind": "probably a shallow acceptor"}], "formation_energy_with_fermi_level_at_valence_band_top_eV": {"0": 1.51, "-1": 1.62}, "formation_energy_with_fermi_level_in_mid_gap_eV": 1.07, "growth_for_these_energies": {"favours_the_defect": "most", "chemical_potentials_from_elements_at_0_K_eV": {"S": -0.04, "Bi": -1.03}, "in_equilibrium_with": ["the phases into which the crystal would decompose, in its place", "solid Ag₂S from the Materials Project", "solid AgBi₃S₅ from the Materials Project", "solid AgS₂ (structure by analogy)"]}, "opposite_growth": {"chemical_potentials_from_elements_at_0_K_eV": {"S": -0.38, "Bi": -0.52}, "in_equilibrium_with": ["the phases into which the crystal would decompose, in its place", "elemental Ag", "solid Ag₂S from the Materials Project", "solid AgBi₃S₅ from the Materials Project"], "adds_to_formation_energy_eV": 0.85}, "unpaired_electrons": {"0": 1, "-1": 0}}, "structure": {"cell": {"a": 4.027, "c": 19.014}, "sites": [["Ag", "3a", 0, 0, 0], ["Bi", "3b", 0, 0, 0.5], ["S", "6c", 0, 0, 0.2524]], "relaxed_in": "r²SCAN", "starting_structure": "a measured one from the Crystallography Open Database"}, "ground_state": {"method": "r²SCAN", "program": "our DFT code", "energy_above_hull_meV_per_atom": 10, "magnetic_order": "none"}, "notes_on_the_results": {"notes": ["Aligned by the mean electrostatic potential, HSE06's valence-band top lies 0.33 eV below r²SCAN's, and its conduction-band bottom level with r²SCAN's, whose gap is 0.77 eV with the supercell's settings. These values leave out spin–orbit coupling, which narrows the ground state's gap by 0.42 eV. Unless it is said below, a deep level stays put while those edges move, so its depth changes by that edge's shift.", "At a charge of 0 the hole has a wide orbital made of the band's own states, so that hole's energy is counted from the valence-band top, and moves with it from r²SCAN to HSE06.", "At a charge of 0, with one unpaired electron, it has 2 S at 2.06 Å, where Bi had 6 S at 2.84 Å (of which 4 S are now 3.17 to 3.36 Å away), and lies 0.4 Å off the site. At a charge of −1, it has 2 S at 2.07 Å, where Bi had 6 S at 2.84 Å (of which 4 S are now 3.18 to 3.75 Å away), and lies 0.8 Å off the site.", "These energies put the crystal 8 meV per atom above its competing phases of other formulas, which is within the functional's error, so it is taken as level with them, which narrows the chemical potentials' range or fixes them.", "The charge +1 would be stable if its energy weren't taken to move with the valence-band top from r²SCAN to HSE06. In our runs HSE06 gave about two thirds of such defects a positive charge, so any level near that band may be wrong, and +1 may be stable.", "With the Fermi level at the valence-band top, the formation energy is 1.52 eV at a charge of +1. By these runs that charge is never stable, and in a larger cell the defect may not keep it.", "The level (0/−1) is probably shallow, since nearly all of its depth is the correction for the cell's size. Only the nearest neighbours are listed, so longer bonds may be left out.", "The remaining notes are on the crystal's structure and ground state.", "The crystal's relaxation began in space group P-3m1 with 12 atoms in the primitive cell, and ended within 0.03 Å of the higher symmetry of space group R-3m.", "The crystal lies 10 meV per atom above another structure of this formula, one from our own calculations in space group P3_121."], "on_the_method": {"known_error": "This sort of defect wasn't checked systematically, but donors' levels deeper than 0.1 eV were 0.4 eV from measured ones on average, and anion vacancies' 0.6 eV; formation energies were 0.5 eV off for Schottky and Frenkel pairs, nearly all in halides, and a like calculation of neutral oxygen vacancies was 0.8 eV off."}}, "run_times": {"this_property": ["Our DFT code, r²SCAN single point (4 atoms, 108 k-points): 5 s on 4 vCPUs (AMD EPYC).", "Our DFT code, HSE06 single point with band energies (4 atoms, 196 k-points, bands at 6 k-points): 70 s on 16 vCPUs (AMD EPYC).", "Our DFT code, HSE06 single point (4 atoms, 196 k-points): 15 s on 16 vCPUs (AMD EPYC).", "Our DFT code, r²SCAN single point with band energies (4 atoms, 196 k-points, bands at 4 k-points): 6 s on 4 vCPUs (AMD EPYC).", "Our DFT code, r²SCAN DFPT Γ-point phonons, permittivity and Born charges with their ground state (4 atoms, 196 k-points, 784-point k-mesh for the density and further k-points of its own for the field's response): 71 s on 4 vCPUs (AMD EPYC).", "Our DFT code, r²SCAN DFPT Γ-point phonons with their ground state (4 atoms, 864 k-points): 16 s on 16 vCPUs (AMD EPYC).", "pydefect, finite-size charge corrections, 9 runs: 2 s each on 4 vCPUs, summing to 18 s.", "Its runs, timed or not, include those on the perfect crystal, and any on an element, but not those behind its hull of competing phases."]}}